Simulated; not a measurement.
{"formula": "Pd2InGe", "space_group": "P2_1/m", "property": "optical response and colour of a metal", "method": {"name": "r²SCAN", "program": "dft", "known_error": "In our tests on 21 metals, its reflectance near 633 nm missed the measured one by 4 percentage points in the median, but by 19 to 28 in copper, TiN and AuAl₂, and in an earlier test by 38 in VN."}, "notes": ["The spectrum is that of independent particles, without local fields or spin–orbit coupling. The free electrons' damping isn't calculated, but taken as 0.1 eV. The transitions between bands are smeared by 0.1 eV, and their lifetimes, which would smooth peaks and dips, are left out.", "A reflectance is a flat surface's at normal incidence, and the colour is that of its mirror reflection in daylight. They and ε are means over polarisations. The film is free-standing and has that mean ε, and the sunlight is AM1.5G. The sphere is far smaller than the wavelength, and a value for a range is a mean over photon energy.", "The lowest plasmon is taken as the first energy at which ε₁ rises through zero with an ε₂ under 2, or under 5 if that zero is sharp. The strongest peak of energy loss can lie far higher. Over 8 eV ε₁ often grazes zero, so the plasmon can be many eV wide, and another zero could have counted. Its energy hasn't been tested against measurement."], "structure": {"cell": {"a": 3.991, "b": 5.546, "c": 6.603, "beta": 95.73}, "sites": [["Pd", "4f", 0.2142, 0.0009, 0.2088], ["In", "2e", 0.2506, 0.25, 0.5792], ["Ge", "2e", 0.6988, 0.25, 0.1034]], "relaxed_in": "r²SCAN", "starting_structure": "a calculated one from the Alexandria database"}, "values": {"unscreened_plasma_energy_of_free_electrons_eV": 6.15, "least_unscreened_plasma_energy_over_polarisations_eV": 4.94, "polarisation_of_plasmon_and_onset": "in the direction in which the crystal conducts best", "lowest_plasmon_eV": 11.7, "interband_onset_eV": null, "reflectance_percent": {"450 nm": 56, "550 nm": 57, "633 nm": 58, "650 nm": 59}, "permittivity_at_633_nm": {"ε1": -6.7, "ε2": 12}, "interband_ε2": {"0.5 eV": 75, "0.75 eV": 38, "1 eV": 29, "1.25 eV": 22, "1.5 eV": 14, "2 eV": 11, "3 eV": 9.8, "5 eV": 6.6}, "plasmonic_quality_−ε1/ε2_at_633_nm": 0.56, "colour_CIELAB": {"L*": 80, "a*": 1, "b*": 1, "C*": 2}, "sunlight_absorbed_by_an_opaque_piece_percent": 33, "daylight_through_a_10_nm_film_percent": 32, "width_of_hyperbolic_range_eV": 0.0, "absorption_of_a_small_sphere_in_water_um2_per_um3": {"400 to 700 nm": 18, "700 to 1350 nm": 5.9}, "mean_interband_ε2_from_800_to_2500_nm": 31}, "ground_state": {"method": "r²SCAN", "program": "dft", "energy_above_hull_meV_per_atom": 53, "magnetic_order": "none"}, "notes_on_the_results": {"notes": ["The free electrons' plasma energy is 6.15 eV (7.5 at 13° from a, 5.7 at 19° from c and 4.9 along b). The plasmon is given for light polarised in the direction in which the crystal conducts best. With the transitions between bands, the lowest plasmon lies at 11.70 eV, where that polarisation's ε₁ rises through zero and ε₂, with the free electrons' part, is 1.7.", "For light polarised in the direction in which the crystal conducts best, the ε₂ of the transitions between bands is already over 1 at 0.3 eV, the lowest energy that is looked at, so no onset is given. A clear window, in which it stays under 1 just above the plasmon, is looked for only where the plasmon lies under 5 eV.", "At 633 nm, by axis, ε is −16 + 9.2i at 15° from a, −9.5 + 19i at 20° from c and 5.0 + 7.7i along b. Depending on the polarisation, the reflectance runs from 31 to 79%, a contrast of 48 points.", "The absorption of a small sphere of it in water has no strong, clear peak between 0.5 and 5 eV, but rises to 76 μm² per μm³ by 5 eV. The sphere's plasmon needs ε₁ near −3.5 and a small ε₂.", "From 1.70 eV to 4.47 eV, ε₁ is negative for one polarisation and positive for another. But to count as hyperbolic it has to be larger in size than ε₂ in both, and no such range is 0.05 eV wide. Within that stretch it comes nearest at 2.08 eV, where ε is −13 + 8.2i at 16° from a and 7.6 + 9.4i along b."]}, "run_times": {"this_property": ["r²SCAN single point with independent-particle optics (8 atoms, 400 k-points, 200-point k-mesh for the optics, 129 bands, k·p interpolation between the k-points): 2.1 min on 4 vCPUs (AMD EPYC)."]}}